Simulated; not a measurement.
{"formula": "Ga2SnGeS6", "space_group": "Fdd2", "property": "an insulator's quasiparticle gap, as photoemission measures it", "method": {"name": "a repeat of G₀W₀, starting from the crystal as relaxed in r²SCAN+rVV10", "program": "VASP 6.6.1", "settings": {"start": "r²SCAN"}, "as_run": ["VASP couldn't repeat G₀W₀ from r²SCAN. Its runs for the basis gave no result. GW on this cell needed more memory than we give it."], "the_first_calculation_in_general": "One step of many-body perturbation theory corrects a starting functional's band edges for screened exchange and correlation. Excitons, phonons and spin–orbit coupling, which usually lower absorption edges, are left out. Started from r²SCAN it averaged 0.1 eV above 24 simple solids' measured gaps, and started from HSE06 0.3, scattering by 0.2. From r²SCAN, shallow filled d levels left gaps too narrow, by 1.4 eV in CuCl and 0.5 in ZnO, probably partly because our basis is incomplete. Our DFT code calculates the quasiparticle levels. Our own scripts extrapolate them in plane waves and k-points, interpolate the corrections onto the crystal's denser bands, and for heavy atoms may estimate spin–orbit coupling from its effect in r²SCAN."}, "structure": {"cell": {"a": 7.167, "b": 45.27, "c": 11.646}, "sites": [["Ga", "16b", 0.0075, 0.1844, 0], ["Ga", "16b", 0.0268, 0.1336, 0.2306], ["Sn", "16b", 0.04, 0.3256, 0.0976], ["Ge", "8a", 0, 0, 0.3129], ["Ge", "8a", 0, 0, 0.8022], ["S", "16b", -0.0021, 0.0397, 0.2031], ["S", "16b", 0.0135, 0.3695, 0.924], ["S", "16b", -0.0049, 0.1441, 0.8933], ["S", "16b", 0.0074, 0.2544, 0.1773], ["S", "16b", 0.0172, 0.0392, 0.6861], ["S", "16b", 0.0923, 0.1809, 0.1857]], "relaxed_in": "r²SCAN+rVV10", "starting_structure": "a calculated one from the Materials Project"}, "values": {}, "notes_on_the_results": {"notes": ["VASP couldn't repeat G₀W₀ from r²SCAN. Its runs for the basis gave no result. GW on this cell needed more memory than we give it.", "On its main run's k-points VASP gives 2.64 eV and our DFT code 2.63. VASP's figure is set aside, since the two codes' PAW files differ in so small a basis."]}, "run_times": {"this_calculation": ["VASP, G₀W₀@r²SCAN quasiparticle energies with their ground state (40 atoms, 2 k-points, 2,400 bands, 100 eV screening cutoff): 65 min on 60 vCPUs (Intel Xeon).", "VASP, G₀W₀@r²SCAN quasiparticle energies with their ground state, out of memory (40 atoms, 2 k-points, 165 eV screening cutoff): 15 min on 60 vCPUs (AMD EPYC).", "Together these used 81 vCPU-hours."]}}